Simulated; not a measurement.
{"formula": "NaIn3Cr2Cl9", "space_group": "C2/m", "property": "band gap", "method": {"name": "HSE06, without phonons or spin–orbit coupling", "program": "dft", "known_error": "In our tests on 44 magnetic insulators of 3d metals, HSE06 missed the measured gap, mostly an edge of absorption, by 0.7 eV on average, and was usually too wide."}, "notes": ["HSE06 can hold up moments and open a false gap in a compound that is really a metal, as many with one d electron or a mixed valence are.", "HSE06 with spin–orbit coupling isn't set up here for magnets.", "Spin–orbit coupling, which is left out, may change this gap.", "Coordinates of k are in the reciprocal axes of the conventional cell.", "The remaining notes are on the crystal's structure and ground state.", "r²SCAN+U+rVV10 can choose the wrong magnetic order, or give one to a crystal that really has none."], "caution": "The crystal's structure or ground state is in some doubt; see the notes after the results.", "structure": {"cell": {"a": 12.265, "b": 6.941, "c": 8.619, "beta": 90.56}, "sites": [["Na", "2a", 0, 0, 0], ["In", "2c", 0, 0, 0.5], ["In", "4i", 0.3241, 0, 0.1395], ["Cr", "4i", 0.3343, 0, 0.6611], ["Cl", "2d", 0, 0.5, 0.5], ["Cl", "4f", 0.25, 0.25, 0.5], ["Cl", "4i", 0.1729, 0, 0.8242], ["Cl", "8j", 0.0885, 0.2608, 0.1833]], "relaxed_in": "r²SCAN+U+rVV10 (U = 1 eV on Cr)", "starting_structure": "a calculated one from the Alexandria database"}, "values": {"band_gap_eV": 0.52, "gap_type": "direct", "valence_top_at": "zone-boundary point k = (1, 0, −0.5)", "conduction_bottom_at": "zone-boundary point k = (1, 0, −0.5)", "least_direct_gap_eV": 0.52, "band_gap_with_spin_orbit_eV": null, "sizes_of_the_largest_moments_within_atomic_spheres_μB": {"Cr": 3.11}}, "ground_state": {"method": "r²SCAN+U+rVV10", "program": "dft", "energy_above_hull_meV_per_atom": 49, "band_gap_eV": 0.27, "magnetic_order": "ferromagnetic", "kind_of_order_is_decided_in_this_method": false}, "notes_on_the_results": {"notes": ["Both edges belong to the majority spin.", "The remaining notes are on the crystal's structure and ground state.", "The crystal's relaxation began in space group P-3m1 with 15 atoms in the primitive cell, and didn't keep that symmetry.", "The magnetic order is undecided, since the lowest states are too close to rank with confidence."]}, "run_times": {"this_property": ["HSE06 single point with band energies, 2 runs (15 atoms, 18 k-points, spin-polarised): 48 s (bands at 5 k-points) and 57 s (bands at 6 k-points) on 16 vCPUs (Intel Xeon).", "PBEsol+U single point (15 atoms, 9 k-points, spin-polarised): 9 s on 4 vCPUs (Intel Xeon).", "HSE06 single point (15 atoms, 18 k-points, spin-polarised): 34 s on 16 vCPUs (Intel Xeon).", "Together these used 38 vCPU-minutes."]}}